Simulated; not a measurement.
{"formula": "Co2Se2BrCl", "space_group": "Pmm2", "property": "relaxed structure and formation energy", "method": {"name": "r²SCAN+rVV10", "program": "dft", "known_error": "On layered crystals in our tests, it missed measured formation enthalpies by 0.08 eV per atom and volumes by 1.9% on average. Its competing phases and elements may have used any of our builds. Put on one zero, their energies agreed within 0.13 meV per atom in nine of ten, but about one magnetic run in fifty ended in another state."}, "notes": ["A learned potential took the relaxation's first steps, and DFT finished it. No distortion of lower symmetry was looked for, except any that an order of spins or orbitals brings, so the crystal may be unstable against one.", "The hull is built from a list of measured and predicted phases of these elements, in the same method. Most of those were relaxed by a learned potential and then loosely by DFT, which in a few left the potential's cell as it was.", "In our tests the cohesive energies of 22 transition metals missed by 0.4 eV per atom on average, and a compound carries its elements' errors in proportion.", "The states at the Fermi level are averaged over about 0.1 eV.", "A label such as Co1 counts that element's sites, in the structure's order.", "Our list of phases has no other structure of this formula, so none was compared.", "Without a U, r²SCAN+rVV10 can turn an insulating oxide or halide with moments into a metal."], "caution": "Some of these results are doubtful; see the notes after them.", "values": {"formation_energy_eV_per_atom": -0.495, "energy_above_hull_meV_per_atom": 112, "cohesive_energy_eV_per_atom": 3.52, "band_gap_eV": 0.0, "states_at_fermi_level_per_eV_per_atom": 0.16, "unenhanced_sommerfeld_coefficient_mJ_per_K2_per_mol_of_atoms": 0.38, "density_g_per_cm3": 5.44, "volume_Å3_per_atom": 19.9, "magnetic_order": "ferromagnetic", "kind_of_order_is_decided_in_this_method": false, "net_moment_μB_per_formula_unit": 0.06, "dimensions_of_bonding": 2, "is_polar": true, "nearest_neighbours_Å": {"Co–Cl": 2.29, "Co–Se": 2.33, "Co–Br": 2.39}, "neighbours": {"Co1": "2 Cl at 2.29 Å and 4 Se (2 at 2.33 and 2 at 2.41 Å) [CoCl₂Se₄ octahedron, angles 82 to 98°]", "Co2": "4 Se (2 at 2.33 and 2 at 2.41 Å) and 2 Br at 2.39 Å [CoSe₄Br₂ octahedron, angles 82 to 98°]", "Se1": "4 Co (2 at 2.33 and 2 at 2.41 Å)", "Se2": "4 Co (2 at 2.33 and 2 at 2.41 Å)", "Br": "2 Co at 2.39 Å (91° apart)", "Cl": "2 Co at 2.29 Å (97° apart)"}, "shortest_distances_of_other_pairs_Å": {"Co–Co": 3.42}, "lowest_mixture_of_other_formulas": [{"formula": "CoSe2", "space_group": "Pnnm", "share_of_atoms": 0.5, "formation_energy_eV_per_atom": -0.363, "structure_is_from": "the Materials Project"}, {"formula": "CoBr2", "space_group": "P-3m1", "share_of_atoms": 0.25, "formation_energy_eV_per_atom": -0.627, "structure_is_from": "the Materials Project"}, {"formula": "CoCl2", "space_group": "R-3m", "share_of_atoms": 0.25, "formation_energy_eV_per_atom": -1.074, "structure_is_from": "the Materials Project"}], "energy_above_that_mixture_meV_per_atom": 112}, "structure": {"cell": {"a": 3.422, "b": 4.716, "c": 7.397}, "sites": [["Co", "1a", 0, 0, 0], ["Co", "1d", 0.5, 0.5, 0.2804], ["Se", "1b", 0, 0.5, 0.0656], ["Se", "1c", 0.5, 0, 0.2141], ["Br", "1b", 0, 0.5, 0.5058], ["Cl", "1c", 0.5, 0, 0.7947]], "relaxed_in": "r²SCAN+rVV10", "before_relaxation": {"source": "a calculated one, made by putting other elements into a structure from the Materials Project or the Crystallography Open Database and relaxing it with the learned potential PET-OMat", "space_group": "Pmm2", "cell": {"a": 3.455, "b": 4.733, "c": 8.209}, "sites": [["Co", "1a", 0, 0, 0], ["Co", "1d", 0.5, 0.5, 0.2609], ["Se", "1b", 0, 0.5, 0.0691], ["Se", "1c", 0.5, 0, 0.1919], ["Br", "1b", 0, 0.5, 0.4667], ["Cl", "1c", 0.5, 0, 0.814]]}}, "notes_on_the_results": {"notes": ["Another state ties with parallel spins, which are shown by convention.", "Through its 4 Se and 2 Cl, Co1 shares edges with 6 Co, and corners with 2 Co (Co–Se–Co 157°). Through its 4 Se and 2 Br, Co2 shares edges with 6 Co, and corners with 2 Co (Co–Se–Co 156°).", "The strongest bonds, judged by their lengths, form layers, and the shortest contact between those is Br–Cl at 3.61 Å.", "The formation energy is relative to ferromagnetic fcc Co (lower in r²SCAN+rVV10 than its usual form), trigonal Se, solid Br₂ and Cl₂ molecules.", "The magnetic order is undecided, since the lowest states are too close to rank with confidence. DFT often gives a metal weak moments that the real one lacks, so this one's may not be real.", "It has no gap, as the valence and conduction bands overlap, by at least 0.35 eV."]}, "run_times": {"relaxation_and_ground_state": ["r²SCAN+rVV10 single point, 12 runs (6 atoms): from 15 s (105 k-points, spin-polarised) to 36 s (336 k-points, spin-polarised, light settings) on 4 vCPUs (AMD EPYC), summing to 5.5 min.", "r²SCAN+rVV10 single point, 14 runs (12 atoms, spin-polarised, light settings): from 10 s to 20 s (both of those: 192 k-points) on 16 vCPUs (AMD EPYC), summing to 3.7 min.", "r²SCAN+rVV10 relaxation, 12 runs: from 19 s (6 atoms, 768 k-points, 6 steps) to 93 s (12 atoms, 144 k-points, spin-polarised, 11 steps) on 16 vCPUs (AMD EPYC), summing to 11 min.", "r²SCAN+rVV10 single point with band energies, 3 runs (6 atoms, 768 k-points, spin-polarised): from 19 s (bands at 15 k-points) to 40 s (bands at 999 k-points) on 16 vCPUs (AMD EPYC), summing to 89 s.", "Together these used 4.7 vCPU-hours."]}}